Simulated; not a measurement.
{"formula": "PbS", "space_group": "P2_1/m", "property": "spin–orbit splittings at the band edges", "method": {"name": "r²SCAN with spin–orbit coupling", "program": "dft", "known_error": "In our tests on 11 semiconductors with no atom heavier than tellurium, r²SCAN's split-off energies were typically 5% under the measured ones (in Carrier and Wei, arXiv:cond-mat/0403409), while its gaps are usually too narrow, and its spin splittings have had only one test against measurement (Sakano et al., arXiv:1205.3005)."}, "notes": ["The bands, and so the gap, were made self-consistent with spin–orbit coupling, with no atom moved.", "The crystal has an inversion, which with time reversal keeps every level twofold, so no band's spins are split.", "Coordinates of k are in the reciprocal axes of the conventional cell."], "caution": "The crystal's structure or ground state is in some doubt; see the notes after the results.", "structure": {"cell": {"a": 5.869, "b": 3.979, "c": 9.98, "beta": 88.99}, "sites": [["Pb", "2e", 0.2372, 0.25, 0.1182], ["Pb", "2e", 0.7607, 0.25, 0.394], ["S", "2e", 0.0674, 0.25, 0.8452], ["S", "2e", 0.2476, 0.25, 0.4156]], "relaxed_in": "r²SCAN+rVV10", "starting_structure": "a calculated one from the Open Quantum Materials Database"}, "values": {"r²SCAN_gap_without_the_coupling_eV": 0.96, "r²SCAN_gap_with_the_coupling_eV": 0.86, "valence_top_at": "near k = (0.4, 0, −0.23)", "conduction_bottom_at": "zone-boundary point k = (0.5, 0, 0)", "valence_spin_splitting_meV": 0, "valence_spin_splitting_coefficient_α_eV_Å": 0, "conduction_spin_splitting_meV": 0, "conduction_spin_splitting_coefficient_α_eV_Å": 0}, "measured": ["Measured on PbS (cubic, Fm-3m): band gap 0.41 eV (298 K).", "Measured on PbS (phase not stated): band gap 0.41 eV (bulk value).", "Measured on PbS (NaCl type, Fm-3m): band gap 0.42 eV."], "ground_state": {"method": "r²SCAN+rVV10", "program": "dft", "energy_above_hull_meV_per_atom": 98, "magnetic_order": "none"}, "notes_on_the_results": {"notes": ["Without the coupling, neither edge is a threefold level that lies clear of the other bands, so no split-off energy is given.", "The remaining notes are on the crystal's structure and ground state.", "The crystal lies 98 meV per atom above another structure of this formula, a measured one (COD 9013402) in space group Fm-3m.", "Spin–orbit coupling narrows the gap in r²SCAN+rVV10 little, if at all. In our tests on such compounds of Pb, Bi or Po, that gap was typically 20 to 30% narrower than HSE06's, which may itself be too wide."]}, "run_times": {"this_property": ["r²SCAN single point, 2 runs (8 atoms): 7 s (40 k-points) and 18 s (168 k-points) on 4 vCPUs (Intel Xeon).", "r²SCAN single point with band energies, 3 runs (8 atoms, 40 k-points): from 8 s (bands at 40 k-points) to 15 s (bands at 101 k-points) on 4 vCPUs (Intel Xeon), summing to 33 s.", "r²SCAN+SOC single point with band energies (8 atoms, 40 k-points, with a search for the band edges over many further k-points): 9 s on 16 vCPUs (Intel Xeon).", "Together these used 6.3 vCPU-minutes."]}}